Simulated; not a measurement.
{"formula": "CaV2B6", "space_group": "Immm", "property": "optical response and colour of a metal", "method": {"name": "r²SCAN", "program": "dft", "known_error": "In our tests on 21 metals, its reflectance near 633 nm missed the measured one by 4 percentage points in the median, but by 19 to 28 in copper, TiN and AuAl₂, and in an earlier test by 38 in VN."}, "notes": ["The spectrum is that of independent particles, without local fields or spin–orbit coupling. The free electrons' damping isn't calculated, but taken as 0.1 eV. The transitions between bands are smeared by 0.1 eV, and their lifetimes, which would smooth peaks and dips, are left out.", "A reflectance is a flat surface's at normal incidence, and the colour is that of its mirror reflection in daylight. They and ε are means over polarisations. The film is free-standing and has that mean ε, and the sunlight is AM1.5G. The sphere is far smaller than the wavelength, and a value for a range is a mean over photon energy.", "The lowest plasmon is taken as the first energy at which ε₁ rises through zero with an ε₂ under 2, or under 5 if that zero is sharp. The strongest peak of energy loss can lie far higher. Over 8 eV ε₁ often grazes zero, so the plasmon can be many eV wide, and another zero could have counted. Its energy hasn't been tested against measurement."], "structure": {"cell": {"a": 3.088, "b": 6.795, "c": 8.278}, "sites": [["Ca", "2a", 0, 0, 0], ["V", "4j", 0.5, 0, 0.3428], ["B", "4h", 0, 0.1342, 0.5], ["B", "8l", 0, 0.2331, 0.3008]], "relaxed_in": "r²SCAN", "starting_structure": "a calculated one from the Alexandria database"}, "values": {"unscreened_plasma_energy_of_free_electrons_eV": 3.81, "least_unscreened_plasma_energy_over_polarisations_eV": 3.69, "polarisation_of_plasmon_and_onset": "none, as they are those of the mean ε", "lowest_plasmon_eV": 20.13, "interband_onset_eV": null, "reflectance_percent": {"450 nm": 45, "550 nm": 47, "633 nm": 52, "650 nm": 53}, "permittivity_at_633_nm": {"ε1": -1.0, "ε2": 17}, "interband_ε2": {"0.5 eV": 49, "0.75 eV": 33, "1 eV": 27, "1.25 eV": 27, "1.5 eV": 22, "2 eV": 16, "3 eV": 12, "5 eV": 6.7}, "plasmonic_quality_−ε1/ε2_at_633_nm": 0.06, "colour_CIELAB": {"L*": 75, "a*": 2, "b*": 3, "C*": 4}, "sunlight_absorbed_by_an_opaque_piece_percent": 45, "daylight_through_a_10_nm_film_percent": 30, "width_of_hyperbolic_range_eV": 0.0, "absorption_of_a_small_sphere_in_water_um2_per_um3": {"400 to 700 nm": 17, "700 to 1350 nm": 6.0}, "mean_interband_ε2_from_800_to_2500_nm": 30}, "ground_state": {"method": "r²SCAN", "program": "dft", "energy_above_hull_meV_per_atom": 52, "magnetic_order": "none"}, "notes_on_the_results": {"notes": ["The free electrons' plasma energy is 3.81 eV (3.8 along a, 4.0 along b and 3.7 along c). The mean ε₁ first rises through zero at 1.07 eV, but with an ε₂ of 29 that is too damped to count as a plasmon. The lowest zero that is sharp, or has little loss, is the plasmon at 20.13 eV.", "Up to 8 eV, the mean ε₂ of the transitions between bands has a local peak of 8.4 at 6.3 eV. It is already over 1 at 0.3 eV, the lowest energy that is looked at, so no onset is given. A clear window, in which it stays under 1 just above the plasmon, is looked for only where the plasmon lies under 5 eV.", "At 633 nm, by axis, ε is −1.4 + 15i along a, −2.3 + 14i along b and 0.61 + 21i along c. Depending on the polarisation, it reflects 51% along a, 52% along b and 54% along c, a contrast of 3 points.", "The absorption of a small sphere of it in water has no strong, clear peak between 0.5 and 5 eV, but rises to 53 μm² per μm³ by 5 eV. The sphere's plasmon needs ε₁ near −3.5 and a small ε₂.", "From 6.29 eV to 8 eV, the highest that is looked at, ε₁ is negative for one polarisation and positive for another, and that is the widest of several such stretches. But to count as hyperbolic it has to be larger in size than ε₂ in both, and no such range is 0.05 eV wide. Within that stretch it comes nearest at 7.12 eV, where ε is −3.1 + 7.1i along a, −1.0 + 6.3i along b and 1.4 + 5.6i along c."]}, "run_times": {"this_property": ["r²SCAN single point with independent-particle optics (9 atoms, 768 k-points, 384-point k-mesh for the optics, 74 bands, k·p interpolation between the k-points): 59 s on 4 vCPUs (AMD EPYC)."]}}